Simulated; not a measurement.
{"formula": "CsH5P2O6", "space_group": "C2/c", "property": "band gap under pressure", "method": {"name": "r²SCAN, from cells of slightly less and more volume with the shape and atoms relaxed, at 0 K", "program": "dft", "known_error": "In our tests of r²SCAN on nine mostly stiff crystals without moments, the gap's dE/d ln V was on average 1.0 eV from the measured one and its dE/dP 7 meV per GPa, though a soft crystal's error per GPa can be many times that."}, "notes": ["The remaining notes are on the crystal's structure and ground state.", "The gap in r²SCAN is typically 20 to 30% too narrow, by our tests."], "caution": "Some of these results are doubtful; see the notes after them.", "structure": {"cell": {"a": 10.235, "b": 12.148, "c": 6.894, "beta": 119.06}, "sites": [["Cs", "4e", 0, 0.182, 0.25], ["H", "4e", 0, 0.9011, 0.25], ["H", "8f", 0.1396, 0.3449, 0.8696], ["H", "8f", 0.1879, 0.4325, 0.404], ["P", "8f", 0.2329, 0.4049, 0.0609], ["O", "8f", 0.1129, 0.0984, 0.9245], ["O", "8f", 0.1712, 0.4742, 0.518], ["O", "8f", 0.225, 0.3587, 0.2572]], "relaxed_in": "r²SCAN", "starting_structure": "a calculated one from the Materials Cloud three-dimensional crystals database, as copied in the data set Massive Atomic Diversity"}, "values": {"gap_slope_with_pressure_meV_per_GPa": 256, "gap_slope_with_log_volume_eV": -2.39, "least_direct_gap_slope_with_log_volume_eV": -2.33, "hydrostatic_bulk_modulus_GPa": 9.3}, "ground_state": {"method": "r²SCAN", "program": "dft", "energy_above_hull_meV_per_atom": 19, "band_gap_eV": 7.14, "magnetic_order": "none"}, "notes_on_the_results": {"notes": ["With 2% less and more volume (steps of 0.02 in ln V), and the shape and atoms relaxed, the pressure changes by +0.21 and −0.16 GPa, which is a bulk modulus of 9.3 GPa. Each 1% of volume changes a by −0.03%, b by 0.40% and c by 0.25%, and the angles too.", "The r²SCAN gap changes by +48 meV when squeezed and by −48 meV when stretched, so dE/d ln V is −2.39 eV and dE/dP is 256.4 meV per GPa.", "The least direct gap changes by +46 meV when squeezed and by −47 meV when stretched, so its dE/d ln V is −2.33 eV and its dE/dP is 249.5 meV per GPa.", "Its elastic constants didn't settle whether the structure is mechanically stable, and these results are for it with its symmetry kept."]}, "run_times": {"this_property": ["r²SCAN relaxation in a fixed cell, 9 runs (28 atoms, 96 k-points): from 14 s (2 steps) to 41 s (8 steps) on 16 vCPUs (AMD EPYC), summing to 4.4 min.", "r²SCAN single point with band energies, 3 runs (28 atoms): from 11 s (36 k-points, bands at 54 k-points) to 19 s (36 k-points, bands at 50 k-points) on 16 vCPUs (AMD EPYC), summing to 43 s.", "Together these used 82 vCPU-minutes."]}}